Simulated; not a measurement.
{"film": "amorphous InGaZnO₄", "guest": "Tl", "method": "Plane-wave PAW DFT in our DFT code, at Γ, in fixed periodic cells with one added atom of the guest. Many starts were proposed by a learned potential, and r²SCAN found every structure here, with a cutoff of 330 eV, coarse grids and a held total spin. Energies are single points at those structures, with a free spin and the program's search for lower electronic states, in r²SCAN, r²SCAN+rVV10 and PBEsol at 570 eV, and in HSE06 and DD-PBE0 at 510 eV. (The cutoffs are smooth, and the program's warnings quote their upper ends, 10% higher.) Another method may prefer another site, spin or path than r²SCAN's. DD-PBE0 is PBE0 with 1/ε∞ of exact exchange, here 0.25. A full shell with a wide gap was tested for a magnetic state only in r²SCAN. There is no spin–orbit coupling, and no thermal or zero-point term. A cell's highest filled and lowest empty Kohn–Sham levels are given where they lie at the guest, shifted for its images, which can put them outside the gap.", "cells": "The film is modelled by 6 periodic cells, with no surface, which were chosen from 8 for a low energy and a wide gap. First the learned potential PET-MAD-S 1.6 quenched them from the melt at a median rate of about 60 K/ps, with springs to keep hot anions from pairing. r²SCAN, in an earlier build of our DFT code, then aged each by keeping whichever of over 100 local disturbances lowered it, and r²SCAN+rVV10 relaxed it to zero stress. This record uses 3 of them.", "check_against_measurements": "We found no measured energy of solution or charge level to check these against. Ten ions' bonds in silica, two silicate glasses and As₂Se₃ were a mean of 3.7% from those in X-ray absorption, and mostly too long, which missed our mark of 3%. The measured ions have compensating charges nearby, which these lack, and six are in a glass of another composition.", "known_errors": "Cells scatter by a median 0.14 eV, and in 10 trials another seed's first search moved the stablest energy by a mean of 0.15 eV (each about 6% of a typical one), and at worst by 0.65 eV. In cells four times as large, 9 energies at charge +1 moved by a mean of 0.02 eV (about 1%), 16 at +2 by 0.10 eV (2%), and 10 at higher charges by 0.25 eV (5%), and at worst by 0.53 eV. About a tenth of charged sites have a potential that is centred away from the guest, and can be further off. VASP's r²SCAN, at the same structures, differed from 21 energies of solution by a mean of 0.04 eV (1.5%). A search twice as hard found a site over 0.1 eV lower for 16 of 81 charges, and ended that much higher for 3. Real films have rarer and deeper sites, and other defects, than a few small cells do, and their density may differ.", "film_alone": {"atoms_in_a_cell": {"Ga": 15, "In": 15, "O": 60, "Zn": 15}, "density_g_per_cm3": 6.12, "r²SCAN_permittivity_at_Γ_as_a_median_of_three_cells": {"static": 12.6, "optical": 3.97}, "gap_at_Γ_eV": {"r²SCAN": 1.51, "r²SCAN+rVV10": 1.47, "PBEsol": 0.96, "HSE06": 2.66, "DD-PBE0": 3.38}}, "definitions": "An energy of solution is that of moving one atom from its own crystal (hcp Tl, relaxed in each semilocal method on a dense mesh), or from the vacuum, to the lowest site found in a cell. Any electrons go to or from the middle of that method's gap. A real contact sets another Fermi level, and each eV higher adds the charge × 1 eV, so a negative energy needn't mean that the metal dissolves. A charge is the whole cell's, and needn't be the guest's oxidation state. Its images are corrected by Kumagai and Oba's scheme. Charges from 0 to +3 were tried. A learned potential relaxed over 100 starts in a cell, in its voids and its bonds, and at each charge r²SCAN relaxed the lowest few and some others. In cell 1 r²SCAN also started from low sites found there for Y, Na and In. In cell 2 r²SCAN also started from low sites found there for Rh, Y and Pb. In cell 3 r²SCAN also started from low sites found there for Rh, Ag and Sc. The guest replaces no atom, so a slow reaction with the film could end lower. A charge has values only if r²SCAN leaves no loose electron, hole or spin in the film in at least half of the cells, though the film's own bonds may take up or give a pair of electrons. A level under 0 or over the gap lies in a band. Two of the film's atoms count as bonded up to 0.33 Å over their covalent radii's sum, unless both are Si, Ge, B or P and they share two or more N, O or C neighbours. A bond is listed as broken or made only if their distance also changes by over 0.5 Å, and a metal's contacts with metals, Si or Ge aren't listed.", "references'_moments_μB": {"the_free_atom": 1.0}, "methods_agree_on": {"the_sign_from_the_free_atom": true}, "doubts": ["Some of these results are doubtful; see the notes after them."], "notes_on_the_results": {"doubts": ["The search found the cell lower at mid-gap at charge +2, which has no value.", "At charge +1 in cell 2, in r²SCAN, r²SCAN+rVV10, PBEsol, HSE06 and DD-PBE0, an electron lies in the film, away from the guest.", "At charge +1 in cell 2, the program questions the state or energy in HSE06 and DD-PBE0 (gap_may_close).", "At charge +1, the cells' sites rank quite differently in PBEsol than in r²SCAN, so the mean there is probably too high, and its levels unsure."]}, "run_times": ["the guest's starting places, by geometry alone, 3 runs: 6 to 21 s each on 4 vCPUs (Intel Xeon).", "relaxations with a learned potential, and not DFT, 24 runs (106 atoms): 5 to 28 s each on one shared H100.", "relaxations at each charge, in r²SCAN at the searches' cutoff, in our DFT code, 3 runs (106 atoms): 972 to 1,642 s each on 8 vCPUs (AMD EPYC, AMD EPYC 9755, Intel Xeon).", "relaxations at each charge, in r²SCAN at the searches' cutoff, in our DFT code, 8 runs (106 atoms): 28 to 227 s each on 4 vCPUs (AMD EPYC, AMD EPYC 9755).", "relaxations of the film with the guest taken out, in r²SCAN at the searches' cutoff, in our DFT code, 6 runs (105 atoms): 122 to 325 s each on 4 vCPUs (AMD EPYC 9755).", "single points in r²SCAN, with the search for lower states, in our DFT code, 6 runs (105 atoms): 84 to 169 s each on 8 vCPUs (AMD EPYC 9755, Intel Xeon).", "single points in r²SCAN, then r²SCAN+rVV10, then PBEsol, with the search for lower states, in our DFT code, 9 runs (105 to 106 atoms): 70 to 410 s each on 8 vCPUs (AMD EPYC, AMD EPYC 9755, Intel Xeon).", "single points in HSE06, then DD-PBE0, with the search for lower states, in our DFT code, 3 runs (105 atoms): 19 to 26 s each on one H200.", "single points in HSE06, then DD-PBE0, with the search for lower states, in our DFT code, 6 runs (106 atoms): 20 to 56 s each on one H100.", "the free atom in r²SCAN, in our DFT code (1 atoms): 1,729 s on 8 vCPUs (Intel Xeon).", "the free atom in r²SCAN+rVV10, in our DFT code (1 atoms): 663 s on 8 vCPUs (AMD EPYC).", "the free atom in PBEsol, in our DFT code (1 atoms): 1,357 s on 8 vCPUs (Intel Xeon).", "the free atom in HSE06, in our DFT code (1 atoms): 475 s on 8 vCPUs (Intel Xeon).", "the free atom in DD-PBE0, in our DFT code (1 atoms): 435 s on 8 vCPUs (Intel Xeon).", "the guest's own crystal, relaxed in r²SCAN, in our DFT code (2 atoms): 27 s on 8 vCPUs (AMD EPYC).", "the guest's own crystal, relaxed in r²SCAN+rVV10, in our DFT code (2 atoms): 35 s on 8 vCPUs (Intel Xeon).", "the guest's own crystal, relaxed in PBEsol, in our DFT code (2 atoms): 21 s on 8 vCPUs (Intel Xeon)."]}